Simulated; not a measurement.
{"formula": "Ca3C3Te", "space_group": "P-6m2", "property": "orbital make-up of the electronic states", "method": {"name": "r²SCAN, with Löwdin's projections of the states", "program": "our DFT code", "known_error": "In our tests on 61 crystals, our DFT code and VASP agreed within 0.05 eV on a centre and 1 point on a share nine times in ten, but another choice of orbitals often changes a share by 10 to 60% of itself, and typically moves a centre by 0.1 eV, or by 0.3 for an early metal's d and 0.7 for a metal's p."}, "notes": ["Our DFT code projects the states on free atoms' orbitals, made orthogonal by Löwdin's method, and our own script averages over energy, so counts and shares are approximate.", "A shell's centre is the mean energy of the middle 80% of its filled states, over all its element's atoms, and its marks are the means around their 10% and 90% points. Its count includes its share of the bonds, so a formally empty shell has one too.", "Energies are from the valence-band top, and states are counted down to −17 eV. A shell may have gaps between its marks, so its centre is a mean and needn't be a level. Weight in a distant band can pull a mark far out, and the centre too.", "The shares of the highest filled and the lowest empty state are means over any states that are degenerate with them. Those within 0.3 eV can differ, since a flatter band nearby can outweigh that state.", "The rest of the states lies in shells that aren't named, such as most elements' outer s, or in no orbital, as between the atoms. Most metals' empty p shells aren't projected on, so their neighbours' counts and shares take in part of that weight.", "The empty d shell of Ca is projected on for the shares, and not for the counts.", "The d shell of Ca is wide enough to take in part of the neighbours' states, so its weight in the filled states can be too high.", "These states are calculated without spin–orbit coupling, which would split Te 5p.", "The remaining notes are on the crystal's structure and ground state.", "With spin–orbit coupling a gap in r²SCAN is usually too narrow, so it needn't be nearer the real one than the gap without."], "caution": "The crystal's structure or ground state is in some doubt; see the notes after the results.", "structure": {"cell": {"a": 4.157, "c": 9.571}, "sites": [["Ca", "1a", 0, 0, 0], ["Ca", "2h", "1/3", "2/3", 0.2929], ["C", "1e", "2/3", "1/3", 0], ["C", "2i", "2/3", "1/3", 0.1391], ["Te", "1b", 0, 0, 0.5]], "relaxed_in": "r²SCAN", "starting_structure": "a calculated one from the Open Quantum Materials Database"}, "values": {"filled_shells": {"C 2p": {"electrons_per_atom": 3.6, "centre_eV": -4.19, "lower_mark_eV": -10.9, "upper_mark_eV": -1.0}, "Te 5s": {"electrons_per_atom": 1.8, "centre_eV": -10.51, "lower_mark_eV": -10.9, "upper_mark_eV": -10.0}, "Te 5p": {"electrons_per_atom": 5.4, "centre_eV": -2.03, "lower_mark_eV": -3.2, "upper_mark_eV": -0.9}}, "shares_within_0.3_eV_of_the_valence_band_top_percent": {"Te 5p": 56, "C 2p": 31, "Ca 3d": 11, "the rest": 1}, "shares_within_0.3_eV_of_the_conduction_band_bottom_percent": {"Ca 3d": 70, "C 2p": 18, "Te 5p": 2, "the rest": 10}, "shares_of_the_highest_filled_state_percent": {"Te 5p": 58, "C 2p": 34, "Ca 3d": 7, "the rest": 1}, "shares_of_the_lowest_empty_state_percent": {"Ca 3d": 71, "C 2p": 15, "Te 5p": 2, "the rest": 11}}, "ground_state": {"method": "r²SCAN", "program": "our DFT code", "energy_above_hull_meV_per_atom": 116, "magnetic_order": "none"}, "notes_on_the_results": {"notes": ["The remaining notes are on the crystal's structure and ground state.", "Without spin–orbit coupling, a narrow gap in r²SCAN of a compound of Sb, Te, Hg or Tl can be too wide as well as too narrow."]}, "run_times": {"this_property": ["Our DFT code, r²SCAN single point with density of states, 2 runs (7 atoms, 147 k-points, 1,536-point k-mesh for the density of states): 28 s each on 4 vCPUs (AMD EPYC).", "Of these, the runs added for the analysis of the shells (methods run: r²SCAN) used 1.9 vCPU-minutes.", "Of these, the runs added for the analysis of the band edges (methods run: r²SCAN) used 1.9 vCPU-minutes.", "A calculation may also rest on runs that weren't added for it."]}}